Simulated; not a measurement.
{"formula": "C15H15CuN2O6P", "space_group": "P-1", "property": "orbital make-up of the electronic states", "method": {"name": "r²SCAN+rVV10, with Löwdin's projections of the states", "program": "our DFT code", "known_error": "In our tests on 61 crystals, our DFT code and VASP agreed within 0.05 eV on a centre and 1 point on a share nine times in ten, but another choice of orbitals often changes a share by 10 to 60% of itself, and typically moves a centre by 0.1 eV, or by 0.3 for an early metal's d and 0.7 for a metal's p."}, "notes": ["Our DFT code projects the states on free atoms' orbitals, made orthogonal by Löwdin's method, and our own script averages over energy, so counts and shares are approximate.", "A shell's centre is the mean energy of the middle 80% of its filled states, over all its element's atoms, and its marks are the means around their 10% and 90% points. Its count includes its share of the bonds, so a formally empty shell has one too.", "Energies are from the valence-band top, and states are counted down to −12 eV. A shell may have gaps between its marks, so its centre is a mean and needn't be a level. Weight in a distant band can pull a mark far out, and the centre too.", "The shares of the highest filled and the lowest empty state are means over any states that are degenerate with them. Those within 0.3 eV can differ, since a flatter band nearby can outweigh that state.", "The rest of the states lies in shells that aren't named, such as most elements' outer s, or in no orbital, as between the atoms. Most metals' empty p shells aren't projected on, so their neighbours' counts and shares take in part of that weight.", "The remaining notes are on the crystal's structure and ground state.", "r²SCAN binds monovalent Cu in oxides too weakly against divalent Cu and the metal, by about 0.1 eV for each Cu atom in our test against measurement. So it makes Cu₂O unstable against CuO and Cu, though the real one is stable.", "Without a U, the gap in r²SCAN+rVV10 of a compound with moments on an open d shell can be several times too narrow.", "r²SCAN+rVV10 can choose the wrong magnetic order, or give one to a crystal that really has none."], "caution": "Some of these results are doubtful; see the notes after them.", "structure": {"cell": {"a": 7.68, "b": 10.224, "c": 11.447, "alpha": 111.61, "beta": 95.01, "gamma": 109.78}, "sites": [["N", "2i", 0.0732, 0.0685, 0.3264], ["N", "2i", 0.1537, 0.3646, 0.413], ["H", "2i", 0.0739, 0.1519, 0.8135], ["H", "2i", 0.0583, 0.7297, 0.3046], ["H", "2i", 0.1121, 0.5402, 0.3876], ["H", "2i", 0.1913, 0.1168, 0.0464], ["H", "2i", 0.1317, 0.4521, 0.9464], ["H", "2i", 0.1833, 0.277, 0.0952], ["H", "2i", 0.2415, 0.8914, 0.0796], ["H", "2i", 0.2953, 0.9005, 0.5218], ["H", "2i", 0.2681, 0.7564, 0.1323], ["H", "2i", 0.3306, 0.7423, 0.605], ["H", "2i", 0.4443, 0.5528, 0.2228], ["H", "2i", 0.4741, 0.8467, 0.9376], ["H", "2i", 0.4821, 0.1685, 0.6938], ["H", "2i", 0.4989, 0.6645, 0.7441], ["H", "2i", 0.4888, 0.2724, 0.9961], ["Cu", "2i", 0.0132, 0.8116, 0.7525], ["C", "2i", 0.0273, 0.9186, 0.28], ["C", "2i", 0.1047, 0.8534, 0.3476], ["C", "2i", 0.1875, 0.5123, 0.4532], ["C", "2i", 0.1998, 0.1611, 0.4424], ["C", "2i", 0.2342, 0.9467, 0.4657], ["C", "2i", 0.2414, 0.3207, 0.49], ["C", "2i", 0.2864, 0.1064, 0.5166], ["C", "2i", 0.2758, 0.7903, 0.052], ["C", "2i", 0.3099, 0.6232, 0.5727], ["C", "2i", 0.368, 0.4244, 0.6114], ["C", "2i", 0.3697, 0.0364, 0.8654], ["C", "2i", 0.4008, 0.58, 0.652], ["C", "2i", 0.4173, 0.2138, 0.6386], ["C", "2i", 0.4558, 0.3665, 0.6845], ["C", "2i", 0.4725, 0.8263, 0.0249], ["P", "2i", 0.0934, 0.6375, 0.9126], ["O", "2i", 0.0987, 0.3946, 0.0523], ["O", "2i", 0.1038, 0.6757, 0.7969], ["O", "2i", 0.1474, 0.494, 0.8781], ["O", "2i", 0.2026, 0.2037, 0.1259], ["O", "2i", 0.206, 0.9953, 0.8939], ["O", "2i", 0.3973, 0.9719, 0.7585]], "relaxed_in": "r²SCAN+rVV10", "starting_structure": "a measured one from the Crystallography Open Database"}, "values": {"filled_shells": {"N 2p": {"electrons_per_atom": 3.6, "centre_eV": -5.32, "lower_mark_eV": -10.3, "upper_mark_eV": -1.8}, "H 1s": {"electrons_per_atom": 0.6, "centre_eV": -6.1, "lower_mark_eV": -10.2, "upper_mark_eV": -3.2}, "Cu 3d": {"electrons_per_atom": 9.2, "centre_eV": -1.9, "lower_mark_eV": -4.4, "upper_mark_eV": -0.4}, "C 2p": {"electrons_per_atom": 2.7, "centre_eV": -5.29, "lower_mark_eV": -9.7, "upper_mark_eV": -1.8}, "P 3p": {"electrons_per_atom": 1.3, "centre_eV": -5.91, "lower_mark_eV": -10.1, "upper_mark_eV": -3.4}, "O 2p": {"electrons_per_atom": 4.9, "centre_eV": -3.59, "lower_mark_eV": -7.6, "upper_mark_eV": -1.1}}, "shares_within_0.3_eV_of_the_valence_band_top_percent": {"Cu 3d": 47, "O 2p": 30, "N 2p": 10, "C 2p": 5, "H 1s": 1, "the rest": 7}, "shares_within_0.3_eV_of_the_conduction_band_bottom_percent": {"Cu 3d": 54, "N 2p": 13, "O 2p": 12, "C 2p": 11, "H 1s": 1, "P 3p": 1, "the rest": 8}, "shares_of_the_highest_filled_state_percent": {"O 2p": 33, "Cu 3d": 32, "N 2p": 18, "C 2p": 8, "H 1s": 1, "the rest": 8}, "shares_of_the_lowest_empty_state_percent": {"Cu 3d": 61, "O 2p": 13, "N 2p": 12, "C 2p": 3, "H 1s": 1, "P 3p": 1, "the rest": 9}, "other_spins_edge_below_the_valence_band_top_eV": 0.03, "other_spins_edge_above_the_conduction_band_bottom_eV": 0.28, "top_and_bottom_have_opposite_spins": true}, "ground_state": {"method": "r²SCAN+rVV10", "program": "our DFT code", "energy_above_hull_meV_per_atom": 185, "magnetic_order": "ferromagnetic", "kind_of_order_is_decided_in_this_method": false}, "notes_on_the_results": {"notes": ["What a shell has below the lowest energy that is counted, as in the 2s bands of N, O and F, is left out, so its count can be short. That limit may run through a band here, so the marks and centres of N 2p, H 1s and P 3p may depend on it.", "The remaining notes are on the crystal's structure and ground state.", "Its volume ends 5% smaller than in the measured structure from which it began. The calculation leaves out thermal and zero-point expansion.", "The magnetic order is undecided, since the lowest states are too close to rank with confidence."]}, "run_times": {"this_property": ["Our DFT code, r²SCAN+rVV10 single point with density of states (80 atoms, 36 k-points, 336-point k-mesh for the density of states, spin-polarised): 15 min on 16 vCPUs (Intel Xeon)."]}}